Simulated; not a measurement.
{"formula": "Y4OsBr4", "space_group": "C2/c", "property": "large polarons", "method": {"name": "r²SCAN+rVV10, by Fröhlich's model and Feynman's solution of it, from the band masses, the Born charges and the vibrations at Γ, with the response to a field in r²SCAN", "program": "dft", "known_error": "In our tests on six simple semiconductors and halides, the electrons' coupling lay within 20% of the value that follows from measurements in five (listed by Devreese, arXiv:cond-mat/0004497) and was half of it in CuCl (whose measured phonon we took from memory), and holes, edges of d or f bands and compounds of Pb, Bi or Po weren't tested."}, "notes": ["Spin–orbit coupling is left out. Where an edge is made of the levels of Os or Br, other than s levels, it can change that carrier's mass severalfold, and the other values change with the mass.", "Masses are in electron masses, at the polar phonons' energy from each band edge, and α is the Fröhlich coupling. The model leaves out short-range forces, which can trap a carrier whatever its α.", "Here k is in the reciprocal vectors of the cell that is given.", "The remaining notes are on the crystal's structure and ground state.", "With spin–orbit coupling a gap in r²SCAN+rVV10 is usually too narrow, so it needn't be nearer the real one than the gap without."], "caution": "Some of these results are doubtful; see the notes after them.", "values": {"electron_frohlich_coupling": null, "electron_polaron_binding_meV": null, "electron_polaron_mass_m_e": null, "hole_frohlich_coupling": 2.55, "hole_polaron_binding_meV": 63, "hole_polaron_mass_m_e": 5.0, "mean_longitudinal_polar_phonon_meV": 23}, "structure": {"cell": {"a": 12.519, "b": 12.398, "c": 6.568, "beta": 90.88}, "sites": [["Y", "8f", 0.0764, 0.1763, 0.4899], ["Y", "8f", 0.1751, 0.0763, 0.0101], ["Os", "4e", 0, 0.9945, 0.25], ["Br", "8f", 0.1184, 0.3045, 0.0947], ["Br", "8f", 0.1933, 0.388, 0.5964]], "relaxed_in": "r²SCAN+rVV10", "starting_structure": "a calculated one from the Materials Project"}, "ground_state": {"method": "r²SCAN+rVV10", "program": "dft", "energy_above_hull_meV_per_atom": 0, "magnetic_order": "none"}, "notes_on_the_results": {"notes": ["ε∞ is 7.67 and ε₀ is 13.4, and 1/ε∞ − 1/ε₀, as a mean over directions, is 0.0550. The longitudinal polar modes that screen most lie between 19 and 26 meV.", "Electrons, at a point near k = (0.45, 0, 0): the conductivity mass is 2.2, and α uses ⟨√m⟩² = 2.5. Summed over the polar modes, α is 2.13, and with a mean phonon of 24 meV the length √(ħ/2mω) is 8.0 Å. The polaron is bound by 51.6 meV, and its mass is 3.7. With the band's anisotropy, the coupling adds to the polaron's mass, to first order, as α = 2.78 would in a round band. By direction and band, the masses run from about 1.1 to 23 or more, so one mass stands for them only roughly. The band is no ellipsoid, and by a rough estimate its warping could change the polaron's mass by over a fifth. None of these numbers for the electrons counts as a value, since in r²SCAN+rVV10 another valley at a point near k = (0.05, 0.59, 0.41), or a flat stretch of the band, lies within 0.05 eV of their edge, and the model leaves that out.", "Holes, at the zone-boundary point k = (1, 0, 0): the conductivity mass is 2.0, and α uses ⟨√m⟩² = 3.6, over 2 bands. Summed over the polar modes, α is 2.55, and with a mean phonon of 24 meV the length √(ħ/2mω) is 6.7 Å. The polaron is bound by 62.7 meV, and its mass is 5.0. With the band's anisotropy, the coupling adds to the polaron's mass, to first order, as α = 4.42 would in a round band. The bands' mixing, which is left out, would make the polaron heavier. By direction and band, the masses run from about 0.70 to 36 or more, so one mass stands for them only roughly.", "Each band within 0.12 eV of an edge is calculated out to 0.4 Å⁻¹ from it, and interpolated smoothly between the calculated directions. The conductivity mass is from the carriers' mean squared speed in those bands, by Boltzmann's weights. Their kT is set to two fifths of the phonons' energy, so that a parabolic band's current would be carried at that energy.", "For the coupling and the range of masses, a band is taken as a parabola in each direction, which understates α and the polaron's mass where it flattens further out. Where it doesn't reach the phonons' energy, the parabola is fitted where it comes nearest to that, and is rough. In the coupling, a split-off band counts by its Boltzmann factor at 300 K, or is left out if it's over 0.04 eV away and flat in some direction. A polaron's mass is the conductivity mass times the factor that Feynman's whole solution gives for the ellipsoid that best fits its band.", "With so narrow a calculated gap, ε∞ and a light band's mass can be far off, and the polarons' values with them.", "The remaining notes are on the crystal's structure and ground state.", "At its size, the gap in r²SCAN+rVV10 is typically 20 to 40% too narrow, by our tests, and can be under half the real one."]}, "run_times": {"this_property": ["r²SCAN+rVV10 finite-difference Γ-point phonons with their ground state (18 atoms, 48 k-points): 2.9 min on 16 vCPUs (AMD EPYC).", "r²SCAN DFPT permittivity and Born charges with their ground state (18 atoms, 48 k-points, further k-points of its own for the field's response): 2.6 min on 16 vCPUs (Intel Xeon).", "r²SCAN+rVV10 single point with band energies, 5 runs (18 atoms, 48 k-points): from 7 s (bands at 15 k-points) to 49 s (bands at 197 k-points) on 16 vCPUs, summing to 2.1 min.", "r²SCAN+rVV10 single point with band energies (18 atoms, 48 k-points, bands at 169 k-points): 21 s on 16 vCPUs (Intel Xeon).", "Together these used 2.1 vCPU-hours."]}}